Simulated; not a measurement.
{"step": "Rh(hfac)(CO)2* → Rh(CF3C(O)CC(CF3)O)(CO)2* + H*", "covered_by": "NH*, 10 in the cell, or 5.6 a nm²", "abbreviations": {"hfac": "hexafluoroacetylacetonate, C5HO2F6"}, "face": "Rh(211)", "about": "Part of a network of reactions for the thermal atomic layer deposition of Rh on itself. The slab was cut from the crystal at rev-vdW-DF2's lattice (a = 3.811 Å), and is 8.4 Å thick, with its lowest 50% of atoms held. It has (111) terraces three atoms wide, between (100) steps. In rev-vdW-DF2's tests of this slab with Cl, CO and an adatom, a finer k-mesh than the energies' moved an energy of adsorption by up to 0.02 eV (1.3%), a wider cell (where the site was the same) by 0.006 eV (0.4%), and more held layers by 0.03 eV (1.7%), where the percentages are of those energies' mean size. The clean slab has no moment in rev-vdW-DF2, but r²SCAN+rVV10 has a magnetic state that is 2 meV an atom lower, which isn't used.", "method": "Plane-wave PAW DFT in our DFT code. rev-vdW-DF2 made the structures and vibrations, from starts that learned potentials proposed, and r²SCAN+rVV10, optB88-vdW and RPBE are single points on those structures. optB88-vdW is close kin to rev-vdW-DF2, so their agreement shows little. RPBE has no dispersion, so it binds large fragments too weakly, to the slab and to each other. A star marks what is adsorbed. Energies are electronic, with no zero-point energy unless they say so. PET-MAD ran with D3 dispersion. The slab is Rh120, with its lowest 60 atoms held, in a cell of 1.78 nm² by 25 Å, with a dipole correction. Its k-mesh is 2×2 shifted for structures and 2×2 shifted for energies, which are extrapolated from a Gaussian smearing of 0.2 eV. Each energy had a search for lower electronic states. rev-vdW-DF2's also tested for a magnet, and the other methods have spin only where it found one. In a bond or a structure the slab's atoms are marked (s) and the layer's (l), and z is from the slab's highest atom under the layer alone. Atoms count as bonded within 1.22 times the sum of their covalent radii plus 0.1 Å, and hollows of different stacking aren't told apart. Wavenumbers are with the slab held still, so by the reduced mass the stretch of a bond to one of its atoms is too low, by up to about half where that atom is much the lighter. The layer is held still too, so the stretch of a heavy atom's bond to one of its light atoms can be several times too low. The layer's copies are spectators, and whatever the equation names is added to them. Every structure has that same count, which stay whole on the slab but are arranged anew, and its energy is taken against the layer alone, as its own search arranged it, which needn't be the lowest way. What is added can squeeze the spectators into the rest of a small cell, which can cost more than on a wide face at this coverage. Only a metal atom that is added, bare or in a complex, may bond to spectators, and not if one of its ligands is their like. Any other bond to one counts as another species, and so as another step. Whether such a layer would form, or last at a process's temperature, isn't tested here. Each reactant and product is at its lowest found, in a cell of its own with the whole layer. But Rh(hfac)(CO)2* was sought by landing the free molecule, so a lower form may lie behind a barrier. A path may pass through such a form, and the values still count from the given one.", "the_layer_alone_in_rev-vdW-DF2": {"copies_by_their_bonds": {"N to 3 Rh": 6, "N to 4 Rh": 4}}, "search": "The learned potential PET-MAD began 18 scans and 40 guesses with the bonds half made, tried tops in 64 further arrangements of the spectators, and refined the lowest. DFT tried 1 of its lowest paths, and a lower one may exist. Moves between sites, of the spectators too, are taken to be faster than the step.", "known_errors": ["Against 15 barriers of small molecules on Ru, Rh, Ir and NiAl, derived from measurements (three are those of functionals that match molecular beams, one of them RPBE), the mean absolute error was 0.41 eV (46% of the mean size) in rev-vdW-DF2, 0.50 (55%) in r²SCAN+rVV10, 0.35 (39%) in optB88-vdW and 0.16 (18%) in RPBE. On average rev-vdW-DF2 put the 7 from the gas 0.56 eV (77%) too low, the 5 splittings on the surface 0.29 eV (31%) too low and the 3 recombinations 0.28 eV (22%) too high. In rev-vdW-DF2, 29 differences between them of over 0.2 eV (0.87 on average) were 58% off, and 86% had the right sign. So rev-vdW-DF2 missed our pass mark (0.2 eV and 25%, with differences under 50% off and 85% right in sign). RPBE met it. Trends between faces are barely tested. No measured case had a halogen, a precursor or a large ligand, or was on Mo or a silicide.", "In all 26 whole reactions that were checked against tabulated enthalpies (of metal halides, carbonyls and RuO₄), all four methods put the way from the gaseous precursor to the film too far uphill, by a mean 1.6 to 1.9 eV a molecule (47% to 57% of the mean size). Their spread doesn't show this error, and how it's shared among the steps is unknown.", "That check is of clean faces. Among spectators only two values were checked, water's binding among O on Ru and CO's barrier to burning among O on Rh (with 0.44 of a layer, against the measured 0.5), and the mean absolute error was 0.18 eV (20% of the mean size) in rev-vdW-DF2, 0.33 (37%) in r²SCAN+rVV10, 0.18 (21%) in optB88-vdW and 0.27 (30%) in RPBE. These are too few for a pass.", "A lower arrangement may exist. A fragment that is no step's reactant has seldom had such a start.", "Of 161 random states and tops on covered faces, a search twice as long from another seed found one lower by over 0.1 eV for 29 (18%), by 1.12 eV at most, and only a higher one for 25. It found one for 1 of the 2 that had none.", "In 14 random cases with no spin in the narrower cells, VASP's r²SCAN+rVV10 gave the saddles' heights over their two ends within 0.008 eV of this program's on average (1.0% of their mean size), and 0.04 eV at worst."], "outcome": "The top is a saddle that was converged on DFT's forces, with a negative curvature along its mode. DFT relaxations from its two sides gave the structures before and after it. Those could stop at 0.05 eV/Å, so either may be a shelf and no true minimum.", "top_above_the_reactants_eV": {"covered": {"rev-vdW-DF2": 1.18, "r²SCAN+rVV10": 1.24}, "clean": {"rev-vdW-DF2": 1.41, "r²SCAN+rVV10": 1.39, "optB88-vdW": 1.52, "RPBE": 1.71}}, "top_above_the_free_molecule_eV": {"covered": {"rev-vdW-DF2": -1.41, "r²SCAN+rVV10": -2.1, "optB88-vdW": -1.3, "RPBE": 1.76, "range": "3.86 eV, 235% of their mean size (0.80 eV without RPBE)", "signs": "differ, but only by RPBE's"}, "clean": {"rev-vdW-DF2": -2.63, "r²SCAN+rVV10": -3.41, "optB88-vdW": -2.56, "RPBE": 0.2}}, "rise_of_the_top_from_the_clean_face_eV": {"rev-vdW-DF2": 1.22, "r²SCAN+rVV10": 1.31, "optB88-vdW": 1.27, "RPBE": 1.56, "range": "0.34 eV, 25% of their mean size (0.09 eV without RPBE)", "signs": "agree"}, "entrance": "PET-MAD pressed the molecule through the layer onto the slab and lifted it off in several ways, and DFT relaxed only the highest point of the lowest one or two, with the height of its centre held and springs that keep its bonds from stretching far, which can raise it. A point whose layer then moved by over 0.8 Å is passed over, so the easiest way in may be lower. It lay 3.2 Å from the slab, and at -0.52 eV against the free molecule in rev-vdW-DF2. So no clear barrier over the gas was seen, but the potential may hide one further in.", "rates": {"about": "By transition-state theory, at kT/h over the highest in free energy of the top and the two sides, with no tunnelling, diffusion or count of equivalent paths. Where two fragments meet, a constant is per site, and is to be multiplied by both coverages. The adsorbate's atoms vibrate harmonically on a rigid slab, with imaginary modes and those under 50 cm⁻¹ raised to that, which understates the entropy of what is loosely bound. They leave out the layer's own vibrations and the entropy of its arrangements. The products apart have no energy here, so no rise to them is counted.", "°C": [200, 300, 400], "forward": {"rev-vdW-DF2_zero_point_change_to_the_top_eV": -0.17, "rev-vdW-DF2_prefactor_over_the_top_at_300_°C_per_s": "7.0e+12", "log10_rate_constant_per_s": {"rev-vdW-DF2": [1.9, 3.9, 5.3], "r²SCAN+rVV10": [1.3, 3.4, 4.9], "optB88-vdW": [0.3, 2.5, 4.1], "RPBE": [0.2, 2.4, 4.0], "range": [1.7, 1.5, 1.3], "range_without_RPBE": [1.6, 1.4, 1.2]}}, "from_the_gas": {"about": "Of an ideal gas that is trapped at every collision, and then either leaves or takes this step, on 15 sites a nm². It assumes a free way to where the path begins, which may be a ready hole in the layer, so the real chance may be orders of magnitude lower.", "collisions_per_site_and_s_at_10_Pa": [4200.0, 3800.0, 3500.0], "log10_chance_per_collision_if_the_way_in_is_free": {"rev-vdW-DF2": [0.0, 0.0, 0.0], "r²SCAN+rVV10": [0.0, 0.0, 0.0], "optB88-vdW": [0.0, 0.0, 0.0], "RPBE": [-23.4, -20.4, -18.2], "range": [23.4, 20.4, 18.2], "range_without_RPBE": [0.0, 0.0, 0.0]}}}, "in_rev-vdW-DF2": {"apart": {"Rh(hfac)(CO)2*": "Rh to 5 Rh; C to 1 Rh (×4); O to 1 Rh"}, "along_the_path": {"before": {"eV_against_the_top_on_the_structures_mesh": -1.18, "parting_C8–H9_Å": 1.1, "bonded": "Rh to 5 Rh; C to 1 Rh (×4); O to 1 Rh"}, "top": {"eV_against_the_top_on_the_structures_mesh": 0.0, "parting_C8–H9_Å": 1.65, "bonded": "Rh to 5 Rh; C to 1 Rh (×3); C to 2 Rh; H to 1 Rh; O to 1 Rh"}, "after": {"eV_against_the_top_on_the_structures_mesh": -0.4, "parting_C8–H9_Å": 2.5, "bonded": "Rh to 5 Rh; C to 1 Rh (×3); C to 2 Rh; H to 2 Rh; O to 1 Rh"}}, "at_the_top": {"bonds_to_the_slab_Å": {"Rh1–Rh(s)": [2.66, 2.72, 2.79, 2.85, 3.06], "C2–Rh(s)": [1.96], "C4–Rh(s)": [1.92], "C8–Rh(s)": [2.04, 2.21], "H9–Rh(s)": [1.61], "C10–Rh(s)": [2.12], "O11–Rh(s)": [2.17]}, "own_bonds_Å": {"Rh1–C2": 2.02, "C2–O3": 1.19, "Rh1–C4": 2.08, "C4–O5": 1.18, "Rh1–O6": 2.12, "O6–C7": 1.25, "C7–C8": 1.46, "C8–C10": 1.53, "Rh1–O11": 2.31, "C10–O11": 1.38, "C10–C12": 1.53, "C12–F13": 1.36, "C12–F14": 1.36, "C12–F15": 1.36, "C7–C16": 1.55, "C16–F17": 1.37}, "bader_charge_e": -1.17, "bader_charges_e": {"Rh1": 0.51, "C2": 0.82, "O3": -1.11, "C4": 0.85, "O5": -1.09, "O6": -1.03, "C7": 0.84, "C8": -0.2, "C10": 0.48, "O11": -0.95, "C12": 1.71, "F13": -0.62, "F14": -0.64, "F15": -0.64, "C16": 1.75, "F17": -0.63, "F18": -0.64, "F19": -0.61}, "work_function_eV": {"the_layer_alone": 3.9, "with_it": 4.85}, "wavenumbers_cm-1": "734i 40 46 56 61 66 72 85 89 90 100 122 130 150 192 211 221 227 236 252 260 317 341 351 370 384 394 432 441 451 467 476 500 504 516 553 568 589 607 665 683 733 766 845 951 1002 1033 1045 1077 1085 1126 1169 1220 1447 1758 1817 1897", "to_the_nearest_spectators_Å": ["F17–H(l) 2.23", "O3–H(l) 2.29", "H9–N(l) 2.74"], "structure_Å": "Rh1 0.00 0.00 0.96; C2 -0.67 -1.82 1.52; O3 -0.29 -2.57 2.36; C4 -1.78 0.67 1.80; O5 -2.10 0.71 2.94; O6 0.69 1.45 2.35; C7 1.82 1.96 2.13; C8 2.78 1.36 1.22; H9 4.21 2.09 1.56; C10 3.11 -0.10 1.50; O11 2.06 -0.98 1.29; C12 3.75 -0.41 2.85; F13 2.91 -0.13 3.88; F14 4.09 -1.73 2.97; F15 4.88 0.31 3.07; C16 2.08 3.15 3.08; F17 1.12 4.11 2.91; F18 3.28 3.75 2.95; F19 1.98 2.72 4.36; Rh(s) -0.31 1.66 -1.59; Rh(s) 0.18 -0.96 -1.58; Rh(s) 2.08 0.83 -0.81; Rh(s) -2.37 1.16 0.04; Rh(s) -1.91 -1.60 0.03; Rh(s) 4.01 2.44 0.00; Rh(s) 4.49 -0.18 -0.11; Rh(s) 2.55 -1.84 -0.65; H(l) 1.75 5.94 1.79; H(l) 1.38 -3.44 1.05; N(l) 5.31 4.07 0.01"}}, "notes": ["Rh(hfac)(CO)2* is bound differently on the clean face (Rh to 5 Rh; C to 1 Rh (×4); O to 1 Rh), so the two faces' values are of unlike states.", "In RPBE the reactant lies above the free molecule at this structure, so barriers and rates from that state mean little there."], "run_times": ["a search for a fragment's layers with the learned potential PET-MAD (200 atoms): 6,459 s on 16 vCPUs (Intel Xeon).", "anneals by molecular dynamics, and relaxations with a learned potential, and not DFT (140 atoms): 82 s on one shared H100.", "relaxations with a learned potential, and not DFT (140 atoms): 1 s on one shared H100.", "rev-vdW-DF2 relaxation of a slab in our DFT code, 4 runs (140 atoms): 157 to 216 s each on 16 vCPUs (AMD EPYC).", "rev-vdW-DF2 single point on a slab in our DFT code, with a search for lower electronic states, 3 runs (140 to 159 atoms): 186 to 633 s each on 16 vCPUs (AMD EPYC, Intel Xeon).", "a search for a fragment's poses with the learned potential PET-MAD (139 atoms): 3,197 s on 16 vCPUs (Intel Xeon).", "a search for a step's saddles with the learned potential PET-MAD, 2 runs (139 to 159 atoms): 1,533 to 2,450 s each on 16 vCPUs (AMD EPYC).", "a search for a fragment's poses among spectators with the learned potential PET-MAD (159 atoms): 2,956 s on 16 vCPUs (Intel Xeon).", "rev-vdW-DF2 search for a saddle and its ends in our DFT code, with the learned potential PET-MAD choosing the steps (159 atoms): 1,640 s on 16 vCPUs (AMD EPYC).", "r²SCAN+rVV10 single point on a slab in our DFT code, with a search for lower electronic states, 2 runs (140 to 159 atoms): 496 to 688 s each on 16 vCPUs (Intel Xeon).", "optB88-vdW single point on a slab in our DFT code, with a search for lower electronic states, 2 runs (140 to 159 atoms): 86 to 263 s each on 16 vCPUs (AMD EPYC, Intel Xeon).", "RPBE single point on a slab in our DFT code, with a search for lower electronic states, 2 runs (140 to 159 atoms): 71 to 78 s each on 16 vCPUs (AMD EPYC).", "rev-vdW-DF2 force constants of an adsorbate by finite differences in our DFT code, 4 runs (159 atoms): 1,540 to 2,523 s each on 16 vCPUs (AMD EPYC, Intel Xeon)."]}